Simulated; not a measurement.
{"formula": "CoCl2", "space_group": "R-3m", "property": "the electronic and static permittivities, Born charges and optical vibrations at Γ", "method": {"name": "a repeat of the dielectric response, starting from the crystal as relaxed in r²SCAN+U+rVV10 (U = 2.3 eV on Co)", "program": "VASP 6.6.1", "the_first_calculation_was_run_in": "r²SCAN+U+rVV10, with HSE06's ε∞", "as_run": ["The repeat took the electronic permittivity from our DFT code, so it doesn't test that."], "by_quantity": ["static permittivity: r²SCAN+U+rVV10, with HSE06's ε∞; with our DFT code's ε∞"], "the_first_calculation_in_general": "Perturbation theory gives the electronic permittivity and, except in most magnets, the Born charges. Where it can't take the ground state's functional, another stands in. Harmonic vibrations give the ions' part. Against measurements, r²SCAN's electronic permittivity was typically 5% off (HSE06's 2%), at worst 31% high or 66% low, and the top frequency 3%. Across 120 crystals, r²SCAN's static permittivity was typically 4% off below 20, and 21% above. Our DFT code gives the electrons' response and force constants. A repeat uses VASP. Our own scripts take slopes where runs give only forces or Berry phases, impose symmetry and sum rules, find the modes, and apply Gonze and Lee's formulas."}, "notes": ["The repeat took the electronic permittivity from our DFT code, so it doesn't test that."], "values": {"static_permittivity": "5.4 (with our DFT code's ε∞)", "lowest_optical_vibration_at_Γ_in_cm⁻¹": 167, "highest_vibration_at_Γ_without_the_longitudinal_shift_in_cm⁻¹": 257, "highest_vibration_at_Γ_with_the_longitudinal_shift_in_cm⁻¹": 290}, "structure": {"cell": {"a": 3.555, "c": 17.177}, "sites": [["Co", "3a", 0, 0, 0], ["Cl", "6c", 0, 0, 0.2559]], "relaxed_in": "r²SCAN+U+rVV10 (U = 2.3 eV on Co)", "starting_structure": "a measured one from the Crystallography Open Database"}, "notes_on_the_results": {"notes": ["VASP calculated the Born charges from Berry phases, and the vibrations at Γ from displacements, in r²SCAN+U+rVV10, for the crystal as our DFT code relaxed it, in its magnetic order.", "Born charges in e, as means over directions: Co +1.98 (principal values +1.33, +2.30 and +2.30), Cl −0.99 (principal values −1.15, −1.15 and −0.67).", "Optical vibrations at Γ, without the longitudinal shift, in cm⁻¹: 167 (×2), 221* (×2), 252*, 257. Those marked * are infrared-active. The lowest one's kinetic energy is 100% Cl, and the highest one's 100% Cl. With our DFT code's electronic permittivity, the highest frequency with the field of a long polar wave is 290 cm⁻¹.", "With our DFT code's electronic part, whose mean is 3.41, VASP's charges and vibrations give a static permittivity of 6.28 in the plane of a and b and 3.64 along c, with a mean of 5.40. The polar vibrations' mean frequency, weighted by what each adds and taken over inverse squares, is 224 cm⁻¹."]}, "run_times": {"this_calculation": ["VASP, r²SCAN+U+rVV10 forces in one displaced cell for Γ phonons, 4 runs (6 atoms, 100 k-points, spin-polarised): 2.9 to 3.2 min each on 16 vCPUs (AMD EPYC), summing to 12 min.", "VASP, r²SCAN+U+rVV10 single point with Berry-phase polarisation, 4 runs (6 atoms, 7×7×7 k-mesh, spin-polarised): 5.0 to 8.8 min each on 16 vCPUs, summing to 31 min.", "Together these used 11 vCPU-hours."]}}